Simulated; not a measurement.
{"material": "amorphous Sb₅₉Se₂₇Te₁₄", "family": "selector and phase-change alloys", "design": {"base": "Sb", "second": "Se", "second_percent": 27, "third": "Te", "third_percent": 14, "fourth": null, "fourth_percent": 0}, "nominal_atomic_percent": {"Sb": 59.0, "Se": 27.0, "Te": 14.0}, "method": "One cell of this glass, which learned potentials quenched from the melt and DFT then relaxed. One cell's values scatter about the glass's. The melts were cooled under a load, which was chosen to bring six trial glasses near their measured densities. So fast a quench leaves more disorder than a real glass has, and the composition may really crystallise or unmix. VASP then calculated the cells in r²SCAN+rVV10 at one k-point, without spin. A cell counts as relaxed if no force is over 0.15 eV/Å. A learned potential proposes how the ions follow a strain or a field, and directions in which it slides are pinned. That can leave one cell's modulus a fifth too high. The moduli are Voigt's averages, an upper bound. Neighbours are counted within 0.4 Å of the sum of their covalent radii but not across four-membered rings, and their means are over the atoms. The mean bond length averages each kind of bond's median. The formation energy is from the elements' crystals and molecules, whose runs had their own cutoff and k-meshes, with no correction. The electrons' responses are plain r²SCAN's. The spectrum is of independent electrons on a finer mesh, with the empty bands raised by HSE06's shift. Tauc's line is fitted where α is 100,000 to 400,000 per cm. The index is at 1550 nm, from that spectrum alone. The index leaves out the defects' absorption, below the Tauc gap or under 0.25 eV in r²SCAN. A nearly gapless cell's index can be a fifth from the others'.", "check_against_measurements": {"summary": "Against measurements on chalcogenide films and glasses, this method's mean error, and its root-mean-square error in a change, were: density 3% low and 4% (32 cases, and 1 with no value); Young's modulus 14% low and 20% (32 cases); index 7% high and 11% (18 cases); dielectric constant κ 4% high and 24% (8 cases, and 2 with no value); Tauc gap 22% low and 29% (27 cases). Over amorphous materials of all sorts, they were 1% high and 2% for 50 bond lengths, and 1% high and 13% for 53 coordination numbers. Between like materials the Tauc gap did no better than predicting no change. There were too few cases to judge dielectric constant κ. No formation energy or thermal conductivity was compared.", "properties": {"density": {"bar": "met", "least_change_taken_as_resolved": "10%"}, "Young's modulus": {"bar": "missed, with an error in a change of 20%, against a bar of 13% and 44% for predicting no change", "least_change_taken_as_resolved": "22%"}, "refractive index": {"bar": "missed, with an error in a change of 11%, against a bar of 3.5% and 22% for predicting no change", "least_change_taken_as_resolved": "13%"}, "mean bond length": {"bar": "missed, with an error in a change of 2.7% among films, against a bar of 2% and 22% for predicting no change", "least_change_taken_as_resolved": "4%"}, "mean coordination number": {"bar": "missed, with an error in a change of 13% (15% among films), against a bar of 10% and 69% for predicting no change", "least_change_taken_as_resolved": "17%"}}, "failed": {"Tauc gap, between like materials": "an error in a change of 29%, against a bar of 9% and 24% for predicting no change"}}, "atoms_in_the_cell": {"Sb": 60, "Se": 27, "Te": 14}, "density_g_per_cm3": 5.796, "youngs_modulus_gpa": 26.013, "mean_coordination": 2.713, "mean_bond_length_angstrom": 2.81, "formation_energy_ev_per_atom": -0.033, "bulk_modulus_gpa": 20.051, "shear_modulus_gpa": 10.131, "failures": [], "structure_from_the_learned_potential": {"cubic_cell_side_angstrom": 14.548, "positions_angstrom": {"Sb": [[0.47, 6.175, 1.151], [10.326, 12.836, 1.798], [7.369, 2.421, 4.491], [10.248, 8.867, 7.066], [3.202, 5.423, 2.122], [0.63, 4.881, 13.072], [4.283, 11.978, 11.841], [4.87, 8.742, 10.606], [3.234, 5.088, 10.166], [7.372, 12.915, 4.269], [14.393, 0.983, 5.729], [12.383, 10.314, 12.293], [8.312, 0.734, 14.171], [8.882, 5.433, 4.08], [14.384, 10.287, 2.002], [10.976, 7.103, 3.002], [12.313, 1.021, 3.746], [13.811, 8.156, 6.25], [9.17, 8.094, 1.009], [3.736, 12.632, 9.127], [4.623, 3.605, 13.947], [3.207, 9.923, 14.476], [6.987, 6.27, 1.615], [8.872, 0.997, 8.321], [1.303, 12.158, 0.372], [6.305, 4.385, 6.396], [9.157, 9.861, 10.301], [6.898, 7.134, 12.101], [6.256, 11.329, 0.543], [2.403, 10.207, 8.683], [0.742, 11.608, 6.731], [13.674, 3.498, 6.839], [11.54, 5.069, 0.987], [5.21, 13.302, 2.343], [6.201, 1.188, 10.884], [12.002, 6.667, 9.949], [11.525, 1.167, 9.502], [2.68, 14.327, 12.605], [1.419, 4.985, 5.626], [0.425, 8.806, 10.282], [6.506, 12.234, 8.292], [1.308, 13.78, 2.802], [12.768, 3.194, 13.217], [3.613, 1.581, 4.453], [10.555, 3.933, 6.113], [9.773, 5.831, 13.28], [3.407, 11.475, 3.73], [12.61, 13.554, 13.024], [6.901, 12.937, 11.118], [11.179, 0.664, 0.304], [1.729, 0.882, 8.452], [5.231, 0.776, 13.622], [8.023, 10.261, 2.521], [8.699, 12.459, 13.869], [10.45, 12.677, 5.448], [3.178, 8.343, 6.626], [12.76, 13.93, 7.51], [10.953, 4.157, 11.156], [6.065, 8.5, 3.769], [7.901, 4.01, 0.032]], "Se": [[5.268, 2.897, 2.956], [3.146, 1.403, 10.598], [8.052, 9.479, 12.599], [9.553, 12.313, 7.785], [0.348, 3.037, 9.11], [8.619, 1.766, 11.786], [6.971, 9.677, 8.761], [3.749, 6.304, 4.53], [11.552, 6.619, 6.818], [1.331, 9.592, 5.04], [0.359, 10.839, 12.024], [9.691, 3.395, 1.855], [1.074, 6.894, 7.836], [14.271, 6.479, 4.276], [9.913, 1.27, 5.918], [0.788, 8.499, 0.01], [3.671, 9.042, 2.294], [8.516, 0.098, 2.709], [9.44, 7.282, 9.782], [12.242, 3.636, 3.967], [5.14, 10.347, 5.463], [5.453, 7.271, 14.246], [13.875, 12.479, 3.797], [2.816, 13.059, 6.008], [2.102, 2.877, 13.909], [0.189, 13.451, 9.247], [5.369, 4.313, 11.497]], "Te": [[11.897, 10.343, 0.647], [6.104, 0.303, 5.994], [3.86, 3.012, 6.993], [1.531, 3.333, 3.211], [14.04, 1.086, 11.826], [14.025, 1.047, 1.435], [12.59, 7.466, 12.62], [7.916, 7.46, 5.907], [10.849, 13.309, 10.821], [11.351, 10.054, 4.707], [5.048, 6.651, 8.618], [12.693, 10.038, 8.864], [8.185, 3.836, 8.486], [2.694, 7.262, 11.93]]}}, "structure_relaxed_by_dft": {"cubic_cell_side_angstrom": 14.761, "positions_angstrom": {"Sb": [[0.446, 6.382, 1.075], [10.431, 12.748, 2.036], [7.295, 2.497, 4.466], [10.587, 9.102, 7.139], [3.251, 5.877, 2.179], [0.452, 5.098, 13.158], [4.161, 12.221, 12.151], [5.009, 8.756, 10.84], [3.392, 5.118, 10.232], [7.127, 13.046, 4.439], [14.578, 0.899, 5.751], [12.593, 10.636, 12.579], [8.224, 0.617, 0.224], [8.963, 5.479, 4.123], [0.075, 10.398, 2.002], [11.035, 7.143, 3.007], [12.533, 1.088, 3.649], [14.147, 8.222, 6.401], [9.208, 8.34, 1.131], [3.893, 12.794, 9.357], [4.388, 3.764, 14.107], [3.396, 9.838, 0.018], [7.02, 6.488, 1.648], [8.993, 1.036, 8.09], [1.612, 12.227, 0.42], [6.313, 4.437, 6.468], [9.336, 9.989, 10.501], [7.083, 7.169, 12.199], [6.368, 11.347, 0.843], [2.597, 10.296, 8.848], [0.961, 11.669, 6.817], [13.901, 3.474, 6.831], [11.66, 5.097, 1.065], [5.177, 13.497, 2.361], [6.498, 1.195, 11.386], [12.15, 6.745, 10.245], [11.63, 1.25, 9.391], [2.641, 14.675, 12.638], [1.35, 5.03, 5.634], [0.337, 9.124, 10.358], [6.754, 12.443, 8.788], [1.449, 13.984, 2.772], [12.831, 3.313, 13.379], [3.47, 1.804, 4.482], [10.729, 4.07, 6.087], [9.875, 5.982, 13.584], [3.584, 11.556, 3.956], [12.369, 13.885, 13.053], [6.882, 13.086, 11.675], [11.178, 0.494, 0.623], [1.698, 0.961, 8.506], [5.072, 0.899, 13.924], [8.176, 10.389, 2.887], [8.635, 12.618, 14.239], [11.335, 12.73, 5.055], [3.269, 8.298, 6.748], [13.006, 14.07, 7.645], [10.943, 4.311, 11.435], [6.228, 8.518, 4.042], [7.921, 4.208, 0.058]], "Se": [[5.166, 3.009, 2.973], [3.347, 1.286, 10.521], [8.246, 9.535, 12.765], [9.335, 12.39, 6.559], [0.289, 3.033, 9.183], [8.716, 1.777, 12.614], [7.187, 9.85, 8.926], [3.958, 6.45, 4.686], [11.854, 6.826, 7.006], [1.519, 9.654, 5.164], [0.386, 11.049, 12.193], [9.728, 3.421, 1.786], [1.212, 6.836, 7.926], [14.486, 6.66, 4.338], [9.993, 1.552, 5.726], [0.886, 8.66, 14.637], [3.691, 8.802, 2.353], [8.757, 14.591, 3.122], [9.635, 7.472, 9.837], [12.474, 3.703, 3.978], [5.293, 10.431, 5.684], [5.646, 7.37, 14.342], [14.389, 12.512, 3.839], [2.984, 13.179, 6.01], [1.944, 3.0, 13.663], [0.255, 13.66, 9.363], [5.437, 4.389, 11.738]], "Te": [[12.275, 10.463, 0.769], [6.037, 0.455, 6.008], [3.775, 3.203, 7.055], [1.526, 3.556, 3.086], [13.965, 1.164, 11.937], [14.318, 0.863, 1.379], [12.639, 7.721, 12.863], [8.166, 7.52, 6.051], [10.629, 13.776, 10.788], [11.962, 9.982, 4.72], [5.251, 6.763, 8.792], [12.845, 10.41, 9.038], [8.304, 3.803, 8.463], [2.736, 7.272, 11.942]]}}, "run_times": ["melt and quench on a learned NEP in LAMMPS, and an anneal on PET-MAD-S 1.6, 6 runs (99 to 101 atoms): 968 to 1,256 s each on 4 vCPUs (AMD EPYC).", "r²SCAN+rVV10 relaxation in VASP, 6 runs (99 to 101 atoms): 609 to 2,224 s each on 16 vCPUs (AMD EPYC).", "a step, with no result, 4 runs: 79 to 7,411 s each on 16 vCPUs (AMD EPYC).", "r²SCAN+rVV10 elastic constants in VASP, 6 runs (99 to 101 atoms): 780 to 1,951 s each on 16 vCPUs (AMD EPYC, Intel Xeon).", "HSE06 levels in VASP, 4 runs (99 to 101 atoms): 135 to 261 s each on 16 vCPUs (AMD EPYC).", "r²SCAN optical spectrum in VASP, 4 runs (99 to 101 atoms): 289 to 619 s each on 16 vCPUs (AMD EPYC, Intel Xeon)."]}